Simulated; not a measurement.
{"formula": "Cu2MgO4", "space_group": "P3m1", "property": "orbital make-up of the electronic states", "method": {"name": "r²SCAN, with Löwdin's projections of the states", "program": "our DFT code", "known_error": "In our tests on 61 crystals, our DFT code and VASP agreed within 0.05 eV on a centre and 1 point on a share nine times in ten, but another choice of orbitals often changes a share by 10 to 60% of itself, and typically moves a centre by 0.1 eV, or by 0.3 for an early metal's d and 0.7 for a metal's p."}, "notes": ["Our DFT code projects the states on free atoms' orbitals, made orthogonal by Löwdin's method, and our own script averages over energy, so counts and shares are approximate.", "A shell's centre is the mean energy of the middle 80% of its filled states, over all its element's atoms, and its marks are the means around their 10% and 90% points. Its count includes its share of the bonds, so a formally empty shell has one too.", "What a shell has below the lowest energy that is counted, as in the 2s bands of N, O and F, is left out, so its count can be short.", "Energies are from the Fermi level, and states are counted down to −12 eV. A shell may have gaps between its marks, so its centre is a mean and needn't be a level. Weight in a distant band can pull a mark far out, and the centre too.", "Densities of states are of both spins, and are converged to about 5%, except beside narrow peaks and in dips. Those at the Fermi level are averaged over about 0.1 eV, so beside a steep edge they take in its tail.", "The rest of the states lies in shells that aren't named, such as most elements' outer s, or in no orbital, as between the atoms. Most metals' empty p shells aren't projected on, so their neighbours' counts and shares take in part of that weight.", "The remaining notes are on the crystal's structure and ground state.", "Without a U, r²SCAN can turn an insulating oxide or halide with moments into a metal.", "r²SCAN can give a metal moments that are too large, or that the real one lacks, and can choose the wrong order."], "caution": "The crystal's structure or ground state is in some doubt; see the notes after the results.", "structure": {"cell": {"a": 5.862, "c": 14.287}, "sites": [["Cu", "1a", 0, 0, 0], ["Cu", "1a", 0, 0, 0.3801], ["Cu", "1b", "1/3", "2/3", 0.6681], ["Cu", "3d", 0.1671, 0.8329, 0.2137], ["Cu", "3d", 0.5009, 0.4991, 0.8808], ["Cu", "3d", 0.8339, 0.1661, 0.548], ["Mg", "1a", 0, 0, 0.7618], ["Mg", "1b", "1/3", "2/3", 0.0504], ["Mg", "1b", "1/3", "2/3", 0.4259], ["Mg", "1c", "2/3", "1/3", 0.0941], ["Mg", "1c", "2/3", "1/3", 0.3361], ["Mg", "1c", "2/3", "1/3", 0.7159], ["O", "1a", 0, 0, 0.1347], ["O", "1a", 0, 0, 0.6216], ["O", "1b", "1/3", "2/3", 0.2882], ["O", "1b", "1/3", "2/3", 0.8038], ["O", "1c", "2/3", "1/3", 0.4752], ["O", "1c", "2/3", "1/3", 0.9547], ["O", "3d", 0.1503, 0.8497, 0.4687], ["O", "3d", 0.1781, 0.8219, 0.9574], ["O", "3d", 0.4876, 0.5124, 0.1392], ["O", "3d", 0.5105, 0.4895, 0.6245], ["O", "3d", 0.8195, 0.1805, 0.8056], ["O", "3d", 0.85, 0.15, 0.2936]], "relaxed_in": "r²SCAN", "starting_structure": "a calculated one from the Materials Project"}, "values": {"filled_shells": {"Cu 3d": {"electrons_per_atom": 8.9, "centre_eV": -3.74, "lower_mark_eV": -6.0, "upper_mark_eV": -1.5}, "O 2p": {"electrons_per_atom": 5.1, "centre_eV": -3.3, "lower_mark_eV": -6.0, "upper_mark_eV": -0.9}}, "states_at_the_fermi_level_per_eV_per_atom": 0.17, "mean_states_per_eV_per_atom_in_ranges_from_the_fermi_level": {"−1.5 to 0 eV": 0.58, "−0.3 to 0 eV": 0.28, "0 to 0.3 eV": 0.3, "0 to 1.5 eV": 0.32}, "shares_at_the_fermi_level_percent": {"O 2p": 59, "Cu 3d": 39, "the rest": 2}, "states_at_the_fermi_level_per_eV_per_atom_of_its_element": {"Cu 3d": 0.23, "O 2p": 0.17}}, "ground_state": {"method": "r²SCAN", "program": "our DFT code", "energy_above_hull_meV_per_atom": 60, "magnetic_order": "ferrimagnetic", "kind_of_order_is_decided_in_this_method": false}, "notes_on_the_results": {"notes": ["Within 1.5 eV of the Fermi level the density of states, per eV and atom and averaged over about 0.1 eV, is highest (0.82) at −1.10 eV. Within 1.5 eV of the Fermi level it is lowest (0.14) at +0.45 eV.", "The remaining notes are on the crystal's structure and ground state.", "Another structure of this formula, one from the Materials Project in space group I4_1/a, lies 49 meV per atom below the crystal.", "The magnetic order is undecided, since the lowest states are too close to rank with confidence."]}, "run_times": {"this_property": ["Our DFT code, r²SCAN single point with density of states (42 atoms, 147 k-points, 845-point k-mesh for the density of states, spin-polarised): 7.9 min on 16 vCPUs (Intel Xeon)."]}}